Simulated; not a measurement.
{"formula": "C4H3BrClN3", "space_group": "P2_1/c", "property": "electric field gradients and quadrupole couplings", "method": {"name": "r²SCAN+rVV10", "program": "dft", "known_error": "In our tests on 74 crystals, 83 quadrupole couplings of various elements lay typically 10% from the measured ones, and within 25% four times in five, though small ones can be far off."}, "notes": ["The gradients are for atoms at rest. Vzz is the tensor's principal value of largest size. A coupling is the size of eQVzz/h, for the isotope's tabulated quadrupole moment Q (Stone, IAEA, INDC(NDS)-0833, 2021). A site's number counts its element's sites in the structure's order.", "Our tests had no ²H, and no ¹⁴N in a molecule. Where water or a CH₃, NH₃ or NH₄ group turns, a measured coupling is an average, and can be far smaller.", "The remaining notes are on the crystal's structure and ground state.", "In a crystal of molecules, the gap in r²SCAN+rVV10 was typically 35 to 45% narrower than by G₀W₀ in our tests."], "values": {"sites": {"C1": {"Vzz_1e21_V_per_m2": 3.04, "asymmetry": 0.75}, "C2": {"Vzz_1e21_V_per_m2": 2.98, "asymmetry": 0.63}, "C3": {"Vzz_1e21_V_per_m2": 2.64, "asymmetry": 0.47}, "C4": {"Vzz_1e21_V_per_m2": -2.33, "asymmetry": 0.31}, "H1": {"Vzz_1e21_V_per_m2": 2.83, "asymmetry": 0.07, "isotope": "2H", "quadrupole_coupling_size_MHz": 0.195, "highest_NQR_line_MHz": 0.15}, "H2": {"Vzz_1e21_V_per_m2": 3.18, "asymmetry": 0.17, "isotope": "2H", "quadrupole_coupling_size_MHz": 0.22, "highest_NQR_line_MHz": 0.174}, "H3": {"Vzz_1e21_V_per_m2": 3.06, "asymmetry": 0.19, "isotope": "2H", "quadrupole_coupling_size_MHz": 0.212, "highest_NQR_line_MHz": 0.169}, "N1": {"Vzz_1e21_V_per_m2": -7.4, "asymmetry": 0.29, "isotope": "14N", "quadrupole_coupling_size_MHz": 3.66, "highest_NQR_line_MHz": 3.01}, "N2": {"Vzz_1e21_V_per_m2": -6.39, "asymmetry": 0.43, "isotope": "14N", "quadrupole_coupling_size_MHz": 3.16, "highest_NQR_line_MHz": 2.71}, "N3": {"Vzz_1e21_V_per_m2": -7.41, "asymmetry": 0.39, "isotope": "14N", "quadrupole_coupling_size_MHz": 3.66, "highest_NQR_line_MHz": 3.1}, "Br": {"Vzz_1e21_V_per_m2": 78.4, "asymmetry": 0.07, "isotope": "79Br", "quadrupole_coupling_size_MHz": 585, "highest_NQR_line_MHz": 293}, "Cl": {"Vzz_1e21_V_per_m2": 34.1, "asymmetry": 0.21, "Vzz_axis": "towards a neighbouring C", "isotope": "35Cl", "quadrupole_coupling_size_MHz": 67.3, "highest_NQR_line_MHz": 33.9}}}, "structure": {"cell": {"a": 6.004, "b": 7.768, "c": 13.279, "beta": 90.47}, "sites": [["C", "4e", 0.0143, 0.2409, 0.1795], ["C", "4e", 0.0143, 0.7437, 0.9225], ["C", "4e", 0.2075, 0.6588, 0.9596], ["C", "4e", 0.3082, 0.6221, 0.7962], ["H", "4e", 0.1619, 0.1802, 0.2106], ["H", "4e", 0.1672, 0.6964, 0.1119], ["H", "4e", 0.392, 0.5666, 0.0754], ["N", "4e", 0.136, 0.6992, 0.7539], ["N", "4e", 0.2526, 0.6352, 0.0565], ["N", "4e", 0.3536, 0.5953, 0.8918], ["Br", "4e", 0.2037, 0.1778, 0.9875], ["Cl", "4e", 0.4904, 0.0433, 0.7863]], "relaxed_in": "r²SCAN+rVV10", "starting_structure": "a measured one from the Crystallography Open Database"}, "ground_state": {"method": "r²SCAN+rVV10", "program": "dft", "energy_above_hull_meV_per_atom": 211, "magnetic_order": "none"}, "notes_on_the_results": {"notes": ["By Löwdin's projections, Cl's p orbital along the axis of Vzz holds 1.28 electrons, and the two across it 1.93 each on average. These counts move charge from anions to cations, so they compare only between sites with like neighbours, and to about 0.03 electron. In our tests such counts followed large changes of a gradient, but not always those of about 10%.", "The remaining notes are on the crystal's structure and ground state.", "Its volume ends 6% smaller than in the measured structure from which it began. The calculation leaves out thermal and zero-point expansion."]}, "run_times": {"this_property": ["r²SCAN+rVV10 single point with electric field gradients (48 atoms, 72 k-points): 15 s on 16 vCPUs (AMD EPYC).", "r²SCAN+rVV10 single point (48 atoms, 72 k-points): 21 s on 16 vCPUs (AMD EPYC).", "Together these used 9.6 vCPU-minutes."]}}